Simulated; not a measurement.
{"film": "Al3Ti", "face": "Al₃Ti(110)", "precursor": "TiCl4", "co_reactants": ["Al(CH3)2Cl", "H2"], "about": "A calculated cycle of thermal atomic layer deposition (ALD), in growth on one face of the film itself, so it says nothing of nucleation on another material. Its values are calculated, and use a measurement only where they say so. The precursor and the process may never have been tried, and volatility wasn't calculated. * marks an adsorbed species, (g) a gas and (s) a solid. Formulas show which atoms are joined, and no multiple bonds.", "caveat": "In rev-vdW-DF2's tests of this slab with Cl, CO and an adatom, a finer k-mesh than the energies' moved an energy of adsorption by up to 0.03 eV (1.9%), a wider cell (where the site was the same) by 0.007 eV (0.5%), and more held layers by 0.07 eV (4.5%), where the percentages are of those energies' mean size.", "series": ["Thermal ALD on Al₃Ti(110) with Al(CH3)2Cl and then H2, in which the metal's precursor changes", "Thermal ALD on Al₃Ti(110) from TiCl4, in which the co-reactant changes", "Thermal ALD from TiCl4 and Al(CH3)2Cl and then H2, in which the film or its face changes"], "conditions": "TiCl4 at 10 Pa for 2 s, then Al(CH3)2Cl at 100 Pa for 10 s, then H2 at 100 Pa for 10 s, each followed by 5 s in vacuum. Single Al(CH3)2Cl units are in equilibrium with larger molecules, which are taken to land as such units with no barrier.", "method": {"slab": "The slab was cut from the crystal at rev-vdW-DF2's lattice (a = 3.833, c = 8.610 Å), and is 8.1 Å thick, with its lowest 57% of atoms held and Al outermost. In rev-vdW-DF2 it had the lowest surface energy of 23 endings of 9 low-index faces that aren't polar, each in its smallest cell, at chemical potentials midway between those of the film's equilibria with its two neighbouring solids.", "dft": "Plane-wave PAW DFT in our DFT code. Each adsorbed fragment and each step was calculated alone on a slab about 11 to 14 Å wide. Learned potentials proposed poses and paths, and rev-vdW-DF2 gave the structures and the adsorbates' harmonic vibrations. r²SCAN+rVV10, optB88-vdW and RPBE are single points on those. optB88-vdW is close kin to rev-vdW-DF2, so their agreement shows little. RPBE has no dispersion, and can leave a molecule unbound on those structures, which acts as a false barrier to its landing, so its kinetics means little for bulky precursors.", "network": "The steps were listed by rule: the loss of each ligand, the scissions of small fragments, chosen transfers of H and of ligands, and the ways to volatile products. A step outside that list may be faster. A metal complex or silane that any of our cycles doses is taken only in the pose in which it lands, even where a step makes it on the face. Some have a form that is lower by 0.2 to about 2 eV, so such a step can be far too slow. No step here joins C* to C2*, which can matter. The co-reactant by itself runs on all this cycle's steps, which depend on the precursor's ligands, so its own deposit, and whether growth counts as self-limited, can differ greatly between cycles on one face.", "rates": "Harmonic transition-state theory, on the adsorbates' own modes less a saddle's lowest, with those under 50 cm⁻¹ raised to that, and ideal gases with their full entropy. There's no tunnelling, and equivalent paths count once. Diffusion and a molecule's landing in its adsorbed state are assumed to have no barrier. An atom joins or leaves a solid, with no barrier, as a bare adatom. On a flat face a lone one usually lies well above the solid, so the last ligand may leave more easily at a real step or island. A metal atom can also do so with one of the face's O, as at a kink, and in a further run with one halogen. Either can give etching, which may or may not be real. Where DFT's layers of a compound film's own elements, or of Al or Zn, gather into islands, atoms also pass straight between those and the solids, which can speed etching as well as growth, though a step's values are a lone adatom's. Other atoms first have to leave theirs.", "simulation": "Our own mean-field rate equations, with 15 sites a nm² and nothing fitted to measurements, ran from the clean face for up to 100 cycles. Residues can go on building up for thousands, so even a growth that isn't marked as still changing may later fall, or stop. By-products never return, one with a metal, Si or B but no C or H leaves no faster than its vapour pressure in that functional allows (where it isn't also a reactant, and the calculated solids and 100 Pa of O2 can make it up; RPBE's is often many powers of ten above the others', and can give false etching), and the face keeps its structure. In a cycle, residues stay on top and block the face, and a solid that their chemical potentials favour is only noted. The precursor was also run by itself, on the steps that all its cycles on this face share, and once more with its metal's carbides, nitrides, oxides and phosphides free to grow and one atomic layer of the film within reach. Any carbon of its own can also become graphite, with no barrier, in a third such run, and in no other. In those three its own O, and its N except on a nitride, are crowded as its other fragments are. No other solid has a surface of its own, so the model can miss the growth of an oxide that ends a real window. The cycles ended sooner only where they repeated exactly, or were very slow to integrate. Any others are marked as still changing if their deposit varied by over 5% plus 0.005 atoms a nm² in the last 30, unless they swing. A swing's mean can depend on the time steps. The metal and each calculated compound of the film's two elements can grow, with no barrier to nucleation or to mixing, though a bare metal atom reaches a compound only through its pure solid, and one atomic layer of the earlier film can react in each cycle, or in the whole of a reactant's run by itself. Many windows rest on that depth. Bare foreign adatoms that are under 1e-20 a site name no solid, unless the face also holds islands of them, or bare carbon chains.", "crowding": "A fragment's binding weakens as in DFT's layers of it, or of one with the same two or more atoms other than H, and steeply beyond the densest, which a small cell can make too sharp for a large ligand. Any other, and NH3, is raised by the layer's spreading pressure times its van der Waals footprint, and if it's volatile by at most its binding. Any attraction in DFT's layers is left out, unless single atoms gather into islands. A gas with a calculated vapour pressure counts as volatile above 1e-4 Pa, a sharp switch that can itself start or stop the growth. Only this cycle's own layers lend their curves, so another cycle on this face may crowd the same fragment differently. A molecule that may lie on top of the layer takes almost no room, so one that evaporates slowly can pile up past a layer. A metal complex's saddle is raised as its reactants are, and any other by the mean of its two sides. There are no hydrogen bonds between unlike species, so NH3 and H2O are hindered too much. In 5678 of our rev-vdW-DF2 calculations of a fragment or a saddle in a layer of another, made after this rule was chosen, the mean rise was 0.52 eV, and 0.80 eV by this rule, whose mean error was 0.50 eV (77% of the rises' mean size). 40% of those layers were of O, CO, Cl or F, and 75% on pure metals. A full layer can jam, since a step's products need their whole size in it, which can give a false lack of growth. Growth can be very sensitive to those sizes: making one residue 7% smaller cut one cycle's a hundredfold, and giving fragments that differ only in H their own sizes, in place of one, moved some onsets by over 200 K, in several functionals alike. The model also assumes that H crowds only H, that bare metal atoms crowd only each other, that a co-reactant's own O, N, halogen, Si, B, Al or Zn species crowd only each other (but for O beside a halide or oxide precursor), and that all the rest crowd each other. In DFT's layers those groups do crowd each other. The assumption stands in for a real layer's defects and for reactions on top of it, so the groups' amounts can add up to more than a real face holds. One further run has a single group."}, "checks_against_measurements": ["This model missed our pass mark against published processes (70% of each outcome right, and temperatures within 50 K, better than guessing their median and 75% in order). So did an earlier version, whose cases guided its changes. It ran at its own doses, on flat faces, and is fitted to no case, but wasn't built blind to any. Growth counted, self-limited or not, at any temperature that the paper tried, unless one foreign solid stayed favoured. The figures are rev-vdW-DF2's. Its new cases are too few for a pass. Of 6 processes that grew the metal, it grew it in 3, but all of those are just old cases with one more dose. In 6 that grew an oxide or a nitride, it grew no metal, but nothing else either. For 7 precursors, its temperatures of decomposition were a mean 219 K from the published ones (42% of the absolute temperature; +162 K with its sign), or 120 K (23%; +40 K) if their carbon can become graphite, against 85 K for guessing their median. Many of the published ones are only upper bounds, and one is disputed. On the old cases, which are no test of the changes, it grew the metal in 19 of the 24 that did (RPBE in 4, and rev-vdW-DF2 in 2 if every adsorbate crowds every other), and wrongly in 3 of the 11 that didn't. It was off by 78 K (16%; +58 K) in 18 lowest reported temperatures of growth, against 47 K for guessing, and by 267 K (50%; +255 K) in 8 of decomposition, or 126 K (24%; +37 K) with graphite, against 86 K. Temperatures outside 50 to 650 °C count as those ends, and without graphite 9 of the 15 precursors didn't decompose below 650 °C. Most of the processes that grew the metal burn the ligands of Ru, Rh or Ir, and none confirms the model's growth from a chloride, or of a silicide or an aluminide.", "Against the tabulated enthalpies of 26 whole reactions of 12 precursors (halides, carbonyls and RuO₄), for each molecule of precursor, the mean absolute error was 1.57 eV (47% of the mean size) in rev-vdW-DF2, 1.59 (47%) in r²SCAN+rVV10, 1.94 (57%) in optB88-vdW and 1.76 (52%) in RPBE. Every one was too far uphill in every method, so the methods' spread doesn't show this error. VASP repeated three of them in all but RPBE, and was a further 0.05 to 0.36 eV uphill (2% to 13% of the error). In rev-vdW-DF2, 93 differences between them of over 0.3 eV (5.1 on average) were 15% off, and 95% had the right sign. So rev-vdW-DF2 missed our pass mark (0.5 eV and 15%). For 3 that burn two precursors' ligands, the mean absolute error was 5.53 eV (8.9% of the mean size) in rev-vdW-DF2, 4.46 (7.1%) in r²SCAN+rVV10, 5.67 (9.1%) in optB88-vdW and 4.88 (7.8%) in RPBE. So rev-vdW-DF2 missed our pass mark (the same).", "Against 15 barriers of small molecules on Ru, Rh, Ir and NiAl, derived from measurements (three are those of functionals that match molecular beams, one of them RPBE), the mean absolute error was 0.41 eV (46% of the mean size) in rev-vdW-DF2, 0.50 (55%) in r²SCAN+rVV10, 0.35 (39%) in optB88-vdW and 0.16 (18%) in RPBE. On average rev-vdW-DF2 put the 7 from the gas 0.56 eV (77%) too low, the 5 splittings on the surface 0.29 eV (31%) too low and the 3 recombinations 0.28 eV (22%) too high. In rev-vdW-DF2, 29 differences between them of over 0.2 eV (0.87 on average) were 58% off, and 86% had the right sign. So rev-vdW-DF2 missed our pass mark (0.2 eV and 25%, with differences under 50% off and 85% right in sign). RPBE met it. Trends between faces are barely tested. No measured case had a halogen, a precursor or a large ligand, or was on Mo or a silicide.", "Against 9 binding energies of H, O and small molecules on Ru, Rh and Ir, derived from measurements, the mean absolute error was 0.33 eV (29% of the mean size) in rev-vdW-DF2, 0.49 (43%) in r²SCAN+rVV10, 0.33 (29%) in optB88-vdW and 0.29 (25%) in RPBE. In rev-vdW-DF2, all of them were too strong. RPBE's error is mostly that of NH₃ and two alkanes, which it binds too weakly or not at all. In rev-vdW-DF2, 7 differences between them of over 0.2 eV (0.61 on average) were 25% off, and 100% had the right sign. So rev-vdW-DF2 missed our pass mark (0.2 eV and 25%, with differences under 50% off and 85% right in sign). Trends between faces are barely tested. No measured case had a halogen, a precursor or a large ligand, or was on Mo or a compound."], "this_network": {"fragments": 47, "steps": {"with a saddle": 68, "with no saddle on their lowest proposed path": 4, "with an estimated top": 2, "dropped, since a fragment of theirs falls apart by itself": 1}, "layers": 11}, "how_steps_are_given": "Each functional's list is the reaction energy and the barrier (electronic, in eV), and log10 of the rate constant per second at 200, 300 and 400 °C. All are for the bare face, and count from reactants that lie apart, so crowding changes them. A rate is the constant times each reactant's coverage, and a landing's is for one site at its dose's pressure. The bonds and the prefactor are rev-vdW-DF2's, and the prefactor goes with the electronic barrier at 300 °C. The lists of fastest steps rank only scissions, chosen transfers and desorption, and not additions or most other reverse steps, which may be faster.", "cycle": {"simulation": "rev-vdW-DF2's at 300 °C", "outcome": "self-limited growth, with solid TiC favoured; a dose converts or removes nearly all of the main solid within reach, so the amounts may depend on that assumed depth", "its last cycle's balance for each Ti atom, to two figures, without traces but with side reactions, which an endless supply of gas can make huge": "26 TiCl4(g) + 86 [Al(CH3)2Cl]2(g) + 1.1e+06 Al(CH3)2Cl(g) → 0.99 Al3Ti(s) + 560000 Al(CH3)3(g) + 23 AlH(CH3)2(g) + 560000 Al(CH3)Cl2(g) + 110 AlCl3(g) + 25 TiCl3(g) + 0.13 AlHCl2(g) + 0.77 AlCl(g) + 0.13 C2H4(g) + 31 C2H2(g) + 51 H2(g) + 0.48 CH3(g)", "route": "One closed route along that cycle's net flows, for one unit of Al3Ti. Others run beside it, so its net reaction needn't be the balance. On balance this route takes up no H2.", "net": {"reaction": "TiCl4(g) + 13/4 [Al(CH3)2Cl]2(g) → Al3Ti(s) + 7/2 AlCl3(g) + 13/2 C2H2(g) + 13 H2(g)", "electronic energy, and free energy at 200, 300 and 400 °C with each gas at 1 bar, in eV": {"rev-vdW-DF2": [25.18, 11.44, 9.15, 6.85], "r²SCAN+rVV10": [27.48, 13.73, 11.44, 9.14], "optB88-vdW": [25.54, 11.8, 9.51, 7.21], "RPBE": [23.89, 10.14, 7.86, 5.55]}, "agreement": "The functionals agree on the sign at 300 °C, where they differ by up to 3.58 eV, or 38% of its mean size.", "by_other_methods": {"about": "Enthalpy at 298 K, partly from measurement. The gases and the solid's free atoms are in each method, in Gaussians, with rev-vdW-DF2's vibrations. The atoms condense by their elements' measured enthalpies of sublimation (CRC Handbook, 2000), and a compound forms from its elements in rev-vdW-DF2. It has no spin–orbit coupling, whose lowering of a heavy atom would put deposition further downhill. No rate or simulation uses it. Against the tabulated enthalpies of 12 reductions of gaseous halides and oxides by H₂, the mean absolute error was 0.46 eV (20% of the mean size) in ωB97M-V, 0.55 (23%) in ωB97M(2) and 0.35 (15%) in CCSD(T). So ωB97M-V missed our pass mark (0.5 eV and 15%). On the 26 reactions by which the slabs' methods were checked, the mean absolute error was 0.72 eV (21% of the mean size) in ωB97M-V, 0.85 (25%) in ωB97M(2) and 0.32 (9.4%) in CCSD(T). On the 3 that burn ligands, the mean absolute error was 1.68 eV (2.7% of the mean size) in ωB97M-V, 1.68 (2.7%) in ωB97M(2) and 0.32 (2.1%) in CCSD(T) (on the 1 that gave a value). No scored case had Rh or Ir.", "enthalpy_at_25_°C_eV": {"CCSD(T)": 21.95, "ωB97M-V": 22.95, "ωB97M(2)": 22.81}}}, "doses": [{"dose": "TiCl4", "sum": "7/6 Al3Ti(s) + TiCl4(g) → 13/6 TiAl(s) + 4/3 AlCl3(g)", "steps": [{"step": "TiCl4(g) → TiCl4*", "rev-vdW-DF2": [-2.34, 0.0, 3.8, 3.7, 3.7], "r²SCAN+rVV10": [-2.47, 0.0, 3.8, 3.7, 3.7], "optB88-vdW": [-2.37, 0.0, 3.8, 3.7, 3.7], "RPBE": [-1.07, 0.0, 3.8, 3.7, 3.7]}, {"step": "TiCl4* → TiCl3* + Cl*", "rev-vdW-DF2": [0.41, 0.56, 7.5, 8.5, 9.2], "r²SCAN+rVV10": [0.31, 0.51, 8.0, 9.0, 9.6], "optB88-vdW": [0.4, 0.54, 7.7, 8.7, 9.4], "RPBE": [0.24, 0.4, 9.2, 9.9, 10.4], "bonds_at_the_saddle": "Ti–Cl 4.12 Å", "log10_prefactor": 13.5}, {"step": "TiCl3* → TiCl2* + Cl*", "rev-vdW-DF2": [0.28, 0.37, 9.0, 9.6, 10.1], "r²SCAN+rVV10": [0.3, 0.37, 8.9, 9.6, 10.1], "optB88-vdW": [0.28, 0.36, 9.1, 9.7, 10.2], "RPBE": [0.18, 0.3, 9.6, 10.2, 10.6], "bonds_at_the_saddle": "Ti–Cl 3.31 Å", "log10_prefactor": 12.9}, {"step": "TiCl2* → TiCl* + Cl*", "rev-vdW-DF2": [0.64, 0.84, 4.1, 5.6, 6.7], "r²SCAN+rVV10": [0.57, 0.79, 4.5, 6.0, 7.0], "optB88-vdW": [0.64, 0.84, 4.1, 5.6, 6.7], "RPBE": [0.4, 0.66, 5.9, 7.2, 8.0], "bonds_at_the_saddle": "Ti–Cl 3.15 Å", "log10_prefactor": 13.0}, {"step": "TiCl* → Ti* + Cl*", "rev-vdW-DF2": [0.92, 0.99, 1.9, 3.7, 5.0], "r²SCAN+rVV10": [1.03, 1.12, 0.5, 2.6, 4.0], "optB88-vdW": [0.92, 0.97, 2.1, 3.9, 5.2], "RPBE": [1.07, 1.11, 0.6, 2.7, 4.1], "bonds_at_the_saddle": "Ti–Cl 3.93 Å", "log10_prefactor": 12.4}, {"step": "Ti* → Ti(s)", "reaction_energy_eV": {"rev-vdW-DF2": -0.8, "r²SCAN+rVV10": -0.58, "optB88-vdW": -0.79, "RPBE": -0.67}}, {"step": "1/2 Al3Ti(s) → 1/2 TiAl(s) + Al*", "times": "7/3", "reaction_energy_eV": {"rev-vdW-DF2": 0.42, "r²SCAN+rVV10": 0.49, "optB88-vdW": 0.39, "RPBE": 0.41}}, {"step": "1/2 Ti(s) + Al* → 1/2 TiAl2(s)", "times": "2", "reaction_energy_eV": {"rev-vdW-DF2": -0.69, "r²SCAN+rVV10": -0.79, "optB88-vdW": -0.66, "RPBE": -0.66}}, {"step": "TiAl2(s) → TiAl(s) + Al*", "reaction_energy_eV": {"rev-vdW-DF2": 0.52, "r²SCAN+rVV10": 0.6, "optB88-vdW": 0.49, "RPBE": 0.5}}, {"step": "Al* + Cl* → AlCl*", "times": "4/3", "rev-vdW-DF2": [-0.28, 0.4, 8.4, 9.2, 9.7], "r²SCAN+rVV10": [-0.35, 0.49, 7.5, 8.4, 9.0], "optB88-vdW": [-0.28, 0.39, 8.5, 9.2, 9.7], "RPBE": [-0.33, 0.39, 8.5, 9.2, 9.7], "bonds_at_the_saddle": "Al–Cl 2.77 Å", "log10_prefactor": 12.7}, {"step": "AlCl* + Cl* → AlCl2*", "times": "4/3", "rev-vdW-DF2": [-0.34, 0.02, 12.2, 12.2, 12.2], "r²SCAN+rVV10": [-0.35, 0.05, 11.9, 12.0, 12.0], "optB88-vdW": [-0.34, 0.02, 12.2, 12.2, 12.3], "RPBE": [-0.27, 0.07, 11.7, 11.8, 11.9], "bonds_at_the_saddle": "Al–Cl 3.19 Å", "log10_prefactor": 12.4}, {"step": "AlCl2* + Cl* → AlCl3*", "times": "4/3", "rev-vdW-DF2": [-0.2, 0.04, 11.8, 11.9, 11.9], "r²SCAN+rVV10": [-0.23, 0.05, 11.6, 11.7, 11.8], "optB88-vdW": [-0.22, 0.03, 11.8, 11.9, 11.9], "RPBE": [-0.14, 0.11, 11.0, 11.2, 11.4], "bonds_at_the_saddle": "Al–Cl 3.10 Å", "log10_prefactor": 12.2}, {"step": "AlCl3* → AlCl3(g)", "times": "4/3", "rev-vdW-DF2": [2.06, 2.06, -4.8, -1.2, 1.4], "r²SCAN+rVV10": [2.14, 2.14, -5.7, -1.9, 0.8], "optB88-vdW": [2.05, 2.05, -4.6, -1.0, 1.5], "RPBE": [1.22, 1.22, 4.2, 6.3, 7.7], "log10_prefactor": 17.0}]}, {"dose": "Al(CH3)2Cl", "sum": "13/6 TiAl(s) + 13/4 [Al(CH3)2Cl]2(g) → 13/6 Al3Ti(s) + 13/6 AlCl3(g) + 13/2 C2H2(g) + 13 H2(g)", "steps": [{"step": "[Al(CH3)2Cl]2(g) → 2 Al(CH3)2Cl*", "times": "13/4", "rev-vdW-DF2": [-0.81, 0.0, 4.4, 2.6, 1.0], "r²SCAN+rVV10": [-0.75, 0.0, 4.7, 3.8, 2.2], "optB88-vdW": [-0.73, 0.0, 4.5, 3.0, 1.4], "RPBE": [0.57, 0.57, -8.7, -9.1, -9.3]}, {"step": "Al(CH3)2Cl* → Al(CH3)Cl* + CH3*", "times": "13/2", "note": "Its lowest proposed path had no saddle. Any further barrier is the height of a pose on that path over the lowest one.", "rev-vdW-DF2": [-0.24, 0.0, 13.0, 13.1, 13.1], "r²SCAN+rVV10": [-0.27, 0.0, 13.0, 13.1, 13.1], "optB88-vdW": [-0.25, 0.0, 13.0, 13.1, 13.1], "RPBE": [-0.39, 0.0, 13.0, 13.1, 13.1], "log10_prefactor": 13.1}, {"step": "Al(CH3)Cl* → AlCl* + CH3*", "times": "13/2", "rev-vdW-DF2": [0.51, 0.51, 7.6, 8.4, 9.0], "r²SCAN+rVV10": [0.56, 0.56, 7.6, 8.4, 9.0], "optB88-vdW": [0.49, 0.49, 7.5, 8.3, 8.9], "RPBE": [0.41, 0.45, 7.6, 8.4, 8.9], "bonds_at_the_saddle": "Al–C 2.56 Å", "log10_prefactor": 12.9}, {"step": "AlCl* → Al* + Cl*", "times": "13/3", "rev-vdW-DF2": [0.28, 0.68, 5.3, 6.5, 7.4], "r²SCAN+rVV10": [0.35, 0.83, 3.6, 5.2, 6.3], "optB88-vdW": [0.28, 0.67, 5.4, 6.6, 7.5], "RPBE": [0.33, 0.73, 4.8, 6.1, 7.1], "bonds_at_the_saddle": "Al–Cl 2.77 Å", "log10_prefactor": 12.5}, {"step": "AlCl* + Cl* → AlCl2*", "times": "13/6", "values": "as above"}, {"step": "AlCl2* + Cl* → AlCl3*", "times": "13/6", "values": "as above"}, {"step": "AlCl3* → AlCl3(g)", "times": "13/6", "values": "as above"}, {"step": "1/2 TiAl(s) + Al* → 1/2 Al3Ti(s)", "times": "13/3", "reaction_energy_eV": {"rev-vdW-DF2": -0.42, "r²SCAN+rVV10": -0.49, "optB88-vdW": -0.39, "RPBE": -0.41}}, {"step": "CH3* → CH2* + H*", "times": "13", "rev-vdW-DF2": [0.15, 0.98, 3.3, 4.8, 5.8], "r²SCAN+rVV10": [0.12, 0.95, 3.6, 5.0, 6.0], "optB88-vdW": [0.17, 1.08, 2.2, 3.9, 5.1], "RPBE": [0.5, 1.29, 0.0, 2.0, 3.5], "bonds_at_the_saddle": "C–H 1.68 Å", "log10_prefactor": 13.3}, {"step": "CH2* → CH* + H*", "times": "13", "rev-vdW-DF2": [0.23, 0.62, 7.5, 8.5, 9.2], "r²SCAN+rVV10": [0.24, 0.68, 6.9, 7.9, 8.7], "optB88-vdW": [0.27, 0.65, 7.2, 8.2, 8.9], "RPBE": [0.42, 0.71, 6.6, 7.7, 8.5], "bonds_at_the_saddle": "C–H 1.67 Å", "log10_prefactor": 14.0}, {"step": "2 CH* → C2H2*", "times": "13/2", "rev-vdW-DF2": [-0.17, 0.6, 6.7, 7.8, 8.6], "r²SCAN+rVV10": [-0.13, 0.7, 5.7, 7.0, 7.9], "optB88-vdW": [-0.13, 0.57, 7.0, 8.1, 8.9], "RPBE": [-0.27, 0.48, 8.0, 8.9, 9.5], "bonds_at_the_saddle": "C–C 2.08 Å", "log10_prefactor": 13.1}, {"step": "C2H2* → C2H2(g)", "times": "13/2", "rev-vdW-DF2": [2.27, 2.27, -6.8, -2.7, 0.2], "r²SCAN+rVV10": [2.4, 2.4, -8.2, -3.8, -0.7], "optB88-vdW": [2.22, 2.22, -6.2, -2.2, 0.6], "RPBE": [1.49, 1.49, 1.6, 4.2, 6.1], "log10_prefactor": 17.3}, {"step": "2 H* → H2*", "times": "13", "note": "Its top is the highest of several saddles.", "rev-vdW-DF2": [0.25, 0.7, 6.2, 7.6, 8.6], "r²SCAN+rVV10": [0.32, 0.78, 5.4, 7.0, 8.1], "optB88-vdW": [0.21, 0.68, 6.4, 7.8, 8.8], "RPBE": [-0.02, 0.54, 7.9, 9.1, 9.9], "bonds_at_the_saddle": "H–H 0.78 Å", "log10_prefactor": 13.8}, {"step": "H2* → H2(g)", "times": "13", "rev-vdW-DF2": [0.05, 0.05, 11.3, 11.2, 11.1], "r²SCAN+rVV10": [0.05, 0.05, 11.3, 11.2, 11.2], "optB88-vdW": [0.06, 0.06, 11.1, 11.1, 11.0], "RPBE": [-0.01, 0.0, 11.9, 11.8, 11.6], "log10_prefactor": 11.7}]}]}, "competing_reactions": {"fastest_steps_of_each_reactant_and_ligand": {"TiCl4*": [{"step": "TiCl4* → TiCl3* + Cl*", "values": "as above"}, {"step": "TiCl4* + Al(CH3)2* → Al(CH3)2Cl* + TiCl3*", "note": "In DFT further bonds parted beyond its top.", "rev-vdW-DF2": [0.46, 0.52, 7.2, 8.1, 8.8], "r²SCAN+rVV10": [0.41, 0.5, 7.3, 8.3, 8.9], "optB88-vdW": [0.46, 0.5, 7.3, 8.2, 8.9], "RPBE": [0.39, 0.6, 6.3, 7.4, 8.2], "bonds_at_the_saddle": "Ti–Cl 3.51 Å, Al–Cl 2.60 Å", "log10_prefactor": 12.7}, {"step": "TiCl4* + Al* → TiCl3* + AlCl*", "rev-vdW-DF2": [0.13, 0.75, 5.3, 6.7, 7.7], "r²SCAN+rVV10": [-0.03, 0.77, 5.1, 6.5, 7.5], "optB88-vdW": [0.12, 0.76, 5.2, 6.6, 7.6], "RPBE": [-0.1, 0.82, 4.6, 6.1, 7.2], "bonds_at_the_saddle": "Ti–Cl 2.98 Å, Cl–Al 2.45 Å", "log10_prefactor": 13.3}, {"step": "TiCl4* → TiCl4(g)", "rev-vdW-DF2": [2.34, 2.34, -6.8, -2.7, 0.2], "r²SCAN+rVV10": [2.47, 2.47, -8.2, -3.8, -0.7], "optB88-vdW": [2.37, 2.37, -7.2, -3.0, 0.0], "RPBE": [1.07, 1.07, 6.7, 8.5, 9.7], "log10_prefactor": 17.9}], "Al(CH3)2Cl*": [{"step": "Al(CH3)2Cl* → Al(CH3)Cl* + CH3*", "values": "as above"}, {"step": "Al(CH3)2Cl* → Al(CH3)2* + Cl*", "note": "Its top isn't a converged saddle, but is held where a learned potential's was.", "rev-vdW-DF2": [-0.05, 0.0, 13.0, 12.9, 12.8], "r²SCAN+rVV10": [-0.1, 0.0, 13.0, 13.1, 13.1], "optB88-vdW": [-0.05, 0.0, 12.8, 12.7, 12.7], "RPBE": [-0.16, 0.0, 13.0, 13.0, 12.9], "log10_prefactor": 12.9}, {"step": "Al(CH3)2Cl* → Al(CH3)2Cl(g)", "rev-vdW-DF2": [1.05, 1.05, 6.6, 8.4, 9.6], "r²SCAN+rVV10": [1.09, 1.09, 6.1, 8.0, 9.3], "optB88-vdW": [1.03, 1.03, 6.8, 8.5, 9.7], "RPBE": [0.18, 0.18, 13.0, 13.1, 13.1], "log10_prefactor": 17.6}], "H2*": [{"step": "H2* → H2(g)", "values": "as above"}, {"step": "H2* → 2 H*", "note": "Its top is the highest of several saddles.", "rev-vdW-DF2": [-0.25, 0.45, 5.3, 6.2, 6.7], "r²SCAN+rVV10": [-0.32, 0.46, 5.3, 6.2, 6.7], "optB88-vdW": [-0.21, 0.47, 5.2, 6.0, 6.6], "RPBE": [0.02, 0.55, 4.3, 5.3, 6.0], "bonds_at_the_saddle": "H–H 0.78 Å", "log10_prefactor": 10.2}, {"step": "H2* + Cl* → HCl* + H*", "note": "Its top is the highest of several saddles.", "rev-vdW-DF2": [1.07, 1.28, -3.1, -0.9, 0.6], "r²SCAN+rVV10": [1.09, 1.31, -3.4, -1.2, 0.4], "optB88-vdW": [1.15, 1.38, -4.1, -1.8, -0.1], "RPBE": [1.1, 1.41, -4.5, -2.1, -0.4], "bonds_at_the_saddle": "H–H 1.30 Å, H–Cl 1.42 Å", "log10_prefactor": 10.3}], "CH3*": [{"step": "CH3* → CH2* + H*", "values": "as above"}, {"step": "CH3* → CH3(g)", "rev-vdW-DF2": [1.94, 1.94, -4.3, -0.9, 1.4], "r²SCAN+rVV10": [1.76, 1.76, -2.4, 0.7, 2.8], "optB88-vdW": [1.95, 1.95, -4.4, -1.0, 1.3], "RPBE": [1.61, 1.61, -0.8, 2.0, 3.9], "log10_prefactor": 16.1}]}, "the_precursor_alone": {"about": "One dose and purge of the precursor on the clean face at 400 °C, in rev-vdW-DF2's simulation.", "gases_given_off_less_taken_up_per_nm2": {"TiCl3(g)": 53, "TiCl4(g)": -49, "AlCl3(g)": 11, "AlCl(g)": 0.088}, "left_on_each_nm2": {"Cl*": 4.6}, "one_of_its_routes": "1/12 Al3Ti(s) + TiCl4(g) → 1/4 AlCl3(g) + 13/12 TiCl3(g)", "steps": [{"step": "TiCl4(g) → TiCl4*", "values": "as above"}, {"step": "TiCl4* → TiCl3* + Cl*", "values": "as above"}, {"step": "TiCl3* → TiCl3(g)", "times": "13/12", "rev-vdW-DF2": [2.64, 2.64, -9.6, -4.9, -1.6], "r²SCAN+rVV10": [2.69, 2.69, -10.2, -5.4, -2.0], "optB88-vdW": [2.62, 2.62, -9.4, -4.7, -1.5], "RPBE": [1.54, 1.54, 2.1, 4.7, 6.6], "log10_prefactor": 18.3}, {"step": "1/3 Al3Ti(s) → 1/3 Ti(s) + Al*", "times": "1/4", "reaction_energy_eV": {"rev-vdW-DF2": 0.56, "r²SCAN+rVV10": 0.66, "optB88-vdW": 0.54, "RPBE": 0.55}}, {"step": "Ti(s) → Ti*", "times": "1/12", "reaction_energy_eV": {"rev-vdW-DF2": 0.8, "r²SCAN+rVV10": 0.58, "optB88-vdW": 0.79, "RPBE": 0.67}}, {"step": "Al* + Cl* → AlCl*", "times": "1/4", "values": "as above"}, {"step": "AlCl* + Cl* → AlCl2*", "times": "1/4", "values": "as above"}, {"step": "AlCl2* + Cl* → AlCl3*", "times": "1/4", "values": "as above"}, {"step": "AlCl3* → AlCl3(g)", "times": "1/4", "values": "as above"}, {"step": "Ti* + Cl* → TiCl*", "times": "1/12", "rev-vdW-DF2": [-0.92, 0.07, 11.9, 12.0, 12.1], "r²SCAN+rVV10": [-1.03, 0.1, 11.6, 11.7, 11.9], "optB88-vdW": [-0.92, 0.05, 12.1, 12.1, 12.2], "RPBE": [-1.07, 0.04, 12.2, 12.2, 12.3], "bonds_at_the_saddle": "Ti–Cl 3.93 Å", "log10_prefactor": 12.6}, {"step": "TiCl* + Cl* → TiCl2*", "times": "1/12", "rev-vdW-DF2": [-0.64, 0.2, 10.5, 10.9, 11.2], "r²SCAN+rVV10": [-0.57, 0.22, 10.3, 10.7, 11.0], "optB88-vdW": [-0.64, 0.2, 10.6, 10.9, 11.2], "RPBE": [-0.4, 0.26, 9.9, 10.4, 10.7], "bonds_at_the_saddle": "Ti–Cl 3.15 Å", "log10_prefactor": 12.7}, {"step": "TiCl2* + Cl* → TiCl3*", "times": "1/12", "rev-vdW-DF2": [-0.28, 0.08, 11.4, 11.6, 11.7], "r²SCAN+rVV10": [-0.3, 0.08, 11.5, 11.6, 11.7], "optB88-vdW": [-0.28, 0.07, 11.5, 11.7, 11.8], "RPBE": [-0.18, 0.13, 11.0, 11.2, 11.4], "bonds_at_the_saddle": "Ti–Cl 3.31 Å", "log10_prefactor": 12.3}]}, "by_thermodynamics": {"about": "Each reactant's most favourable overall reaction by itself or with the film, whatever its rate, among the calculated solids and this network's gases, by rev-vdW-DF2's free energy at 300 °C.", "TiCl4": "none", "Al(CH3)2Cl": {"reaction": "2 Al3Ti(s) + Al(CH3)2Cl(g) → 1/3 AlCl3(s) + 2 TiC(s) + 20/3 Al(s) + 3 H2(g)", "electronic energy, and free energy at 200, 300 and 400 °C with each gas at 1 bar, in eV": {"rev-vdW-DF2": [-0.1, -1.39, -1.55, -1.71], "r²SCAN+rVV10": [0.02, -1.27, -1.43, -1.59], "optB88-vdW": [-0.08, -1.37, -1.53, -1.69], "RPBE": [1.24, -0.05, -0.2, -0.37]}, "agreement": "The functionals agree on the sign at 300 °C, where they differ by up to 1.35 eV, or 115% of its mean size."}, "H2": "none"}, "decomposition_in_the_gas": {"method": "Single points in Gaussian bases in our DFT code, on PBE0-D3(BJ) structures, for the single steps that a search with the learned potential OrbMol-v2 found likeliest. Saddles have transition-state theory's rates, and bonds that break without one a ceiling, from rejoining at every collision. The rates are for 10 Pa of the vapour in 100 Pa of N2, and are forward ones alone, so less is lost where the products rejoin. Surfaces, chains and routes of several steps aren't counted, and can be far faster. Against 5 measured rates of silanes' and aluminium alkyls' eliminations at high pressure, the rates were off by a mean factor of 18.1 in ωB97M-V, 19.8 in PBE0-D3(BJ) and 86.0 in r²SCAN-D4. As free-energy barriers, in ωB97M-V, 8 differences between them of over 0.2 eV (0.68 on average) were 29% off, and 100% had the right sign. So ωB97M-V missed our pass mark (tenfold, with differences under 50% off and 85% right in sign). No transition metal's rate was checked, nor the slowing at low pressure. These rates aren't in the simulation.", "TiCl4": {"fastest_at_400_°C": "TiCl4 → TiCl3 + Cl", "log10 of a ceiling on the calculated channels' forward rate per second at 200, 300 and 400 °C": {"ωB97M-V": [-22.1, -15.8, -11.4], "PBE0-D3(BJ)": [-23.9, -17.2, -12.6], "r²SCAN-D4": [-27.6, -20.2, -15.1], "ωB97M(2)": [-24.8, -17.9, -13.2], "CCSD(T)": [-24.4, -17.6, -13.0]}}, "Al(CH3)2Cl": {"fastest_at_400_°C": "Al(CH3)2Cl → Al(CH3)Cl + CH3", "doubts": ["Some of these results are doubtful; see the notes after them."], "log10 of a ceiling on the calculated channels' forward rate per second at 200, 300 and 400 °C": {"ωB97M-V": [-21.8, -14.8, -9.9], "PBE0-D3(BJ)": [-19.4, -12.7, -8.2], "r²SCAN-D4": [-18.0, -11.5, -7.2], "ωB97M(2)": [-21.3, -14.4, -9.6], "CCSD(T)": [-20.6, -13.8, -9.1]}, "notes_on_the_results": {"doubts": ["The splitting of Al2(CH3)4Cl2 isn't counted as decomposition. In ωB97M-V, 0.942% of the formula units in 10 Pa are single Al(CH3)2Cl at 100 °C, and 100% at 400 °C. The total lacks their reactions with each other, and the oligomers' own channels."]}}, "H2": {"fastest_at_400_°C": "H2 → 2 H", "log10 of a ceiling on the calculated channels' forward rate per second at 200, 300 and 400 °C": {"ωB97M-V": [-39.8, -31.6, -25.8], "PBE0-D3(BJ)": [-38.0, -30.1, -24.5], "r²SCAN-D4": [-39.4, -31.3, -25.6], "ωB97M(2)": [-39.8, -31.6, -25.8], "CCSD(T)": [-40.2, -31.9, -26.1]}}}}, "simulated_growth": {"about": "Simulated every 25 °C. Growth is the metal's atoms a nm² in the last cycle, and counts from 0.15. It's unlimited, as in chemical vapour deposition, if it's over 30 or if a dose of the precursor by itself still deposits over a quarter as much after 200 to 1,900 s of it, on the shared steps, which lack any traps or routes that this cycle's add. That deposit may then still be changing, by tenfold or more. What one reactant deposits otherwise is named at about that share, and etching is a net loss of the metal. Such rates assume an endless supply of gas. Self-limited growth needn't be saturated, since the cycle may clear the residues that stop a reactant by itself. A window is where growth is self-limited, the metal's share of the deposit is within 9 at.% of the film's, the precursor doesn't go on depositing with its residues, and no foreign solid is named. One is named only if it's favoured at the end of every dose (in unlimited growth, of the precursor's), among the elements and the incomplete set of compounds, nearly all binary, that were calculated. The face also has to hold over one atom a nm² of each of its foreign elements, even if only in whole ligands, so a solid may be favoured within a window too. Of several, the one that gains most for each of its atoms is named, though another may be more stable. All four functionals put every checked deposition from a halide, a carbonyl or RuO4 too far uphill, by about half of its enthalpy's mean size, so a lack of growth, or etching, may be false even where they agree.", "doubt": "No calculated solid limits how fast AlHCl2 can leave, so that volatility is assumed. TiCl3 leaves as fast as its vapour pressure in the model allows at 175 to 225 °C in rev-vdW-DF2; 200 to 275 °C in r²SCAN+rVV10; 225 to 300 °C in optB88-vdW. That rate is an upper bound, and the pressure can be several powers of ten off, so any etching, onset or end of growth there is unsure. In rev-vdW-DF2 at 275 to 400 °C a dose converts or removes nearly all of the main solid in the one layer within reach, so with a deeper reach it might go on. Near or below the simulated amounts of C*, DFT's layers rebuild the face or react, so their saturation is unsure, and a real face may go on reacting.", "rev-vdW-DF2": {"°C": [100, 150, 200, 250, 300, 350, 400], "Ti in a cycle": [0, 0.0062, 0.1, -0.18, 0.54, -3.4, -3.7], "Al in a cycle": [0, 0.0065, 0.2, -0.54, 1.6, -10, -11], "Ti from the precursor alone": [0, 0, -0.073, "etches all within reach", "etches all within reach", "etches all within reach", "etches all within reach"], "at_200_°C_where_the_cycles_give_no_growth": {"left_on_each_nm2": {"C*": 7.8, "AlCl2*": 0.32, "TiCl4*": 0.23, "AlCl3*": 0.21}, "most_limiting_step": "CH3* → CH2* + H*, in the dose and purge of Al(CH3)2Cl. Its barrier on the bare face is 0.98 eV. Made ten times faster both ways, it raises the growth a few cycles later from 0.1 to 0.34, the most of 15 tried that pile up no residue. Over the last 20 of 200 more cycles the mean growth is 0.34 with that haste, and 0.1 without."}}, "r²SCAN+rVV10": {"°C": [100, 150, 200, 250, 300, 350, 400], "Ti in a cycle": [0, 0, 0.0086, -0.2, -3.7, -2.5, 0], "Al in a cycle": [0, 0, 0.018, -0.59, -11, -7.5, 91], "Ti from the precursor alone": [0, 0, -0.12, "etches all within reach", "etches all within reach", "etches all within reach", "etches all within reach"], "atoms from Al(CH3)2Cl alone, in one dose after a long exposure of the clean face": [0, 0, 0, 0, 0, 3.5, 110], "at_225_°C_where_the_cycles_give_no_growth": {"left_on_each_nm2": {"C*": 4.6, "CH*": 0.14, "TiCl2*": 0.12}, "most_limiting_step": "Al(CH3)Cl2* → Al(CH3)Cl2(g), in the dose and purge of Al(CH3)2Cl. Its barrier on the bare face is 1.87 eV. Made ten times faster both ways, it raises the growth a few cycles later from 0.042 to 0.22, the most of 22 tried that pile up no residue. Over the last 20 of 200 more cycles the mean growth is 0.22 with that haste, and 0.042 without."}}, "optB88-vdW": {"°C": [100, 150, 200, 250, 300, 350, 400], "Ti in a cycle": [0, 0.0071, 0, -0.12, -1.8, -3.8, -3.8], "Al in a cycle": [0, -0.0089, -0.0095, -0.36, -5.3, -11, -11], "Ti from the precursor alone": [0, 0, -0.0094, "etches all within reach", "etches all within reach", "etches all within reach", "etches all within reach"], "at_250_°C_where_the_cycles_give_no_growth": {"left_on_each_nm2": {"C*": 11, "AlCl2*": 0.13, "TiCl4*": 0.069, "TiCl2*": 0.065}}}, "RPBE": {"°C": [100, 150, 200, 250, 300, 350, 400], "Ti in a cycle": [0, -0.29, -3.4, -3.8, -3.8, -3.7, -3.6], "Al in a cycle": [-0.054, -0.89, -10, -11, -11, -11, -11], "Ti from the precursor alone": [-0.025, "etches all within reach", "etches all within reach", "etches all within reach", "etches all within reach", "etches all within reach", "etches all within reach"], "still_changing_in_the_last_cycle": "100 °C", "where_the_film_loses_almost_only_Al,_which_can't_last": "50 to 75 °C", "at_125_°C_where_the_cycles_give_no_growth": {"left_on_each_nm2": {"Al(CH3)*": 0.2}}}, "rev-vdW-DF2, if every adsorbate crowds every other": {"50 to 125 °C": "no growth of Al3Ti", "150 to 225 °C": "no growth of Al3Ti, with solid TiC favoured", "250 to 300 °C": "etching, with solid TiC favoured", "325 °C": "etching, with solid TiC favoured; a dose converts or removes nearly all of the main solid within reach, so the amounts may depend on that assumed depth", "350 to 575 °C": "etching, with solid C favoured; a dose converts or removes nearly all of the main solid within reach, so the amounts may depend on that assumed depth", "600 to 650 °C": "etching; a dose converts or removes nearly all of the main solid within reach, so the amounts may depend on that assumed depth"}, "rev-vdW-DF2, if a metal atom can join or leave the film with one halogen, as at a kink": {"50 to 75 °C": "no growth of Al3Ti, with solid TiC favoured", "100 °C": "no growth of Al3Ti", "125 to 175 °C": "no growth of Al3Ti, with solid TiC favoured", "200 to 250 °C": "no growth of Al3Ti, with solid TiC favoured; a dose converts or removes nearly all of the main solid within reach, so the amounts may depend on that assumed depth", "275 to 300 °C": "self-limited growth, with solid TiC favoured; a dose converts or removes nearly all of the main solid within reach, so the amounts may depend on that assumed depth", "325 °C": "etching, with solid TiC favoured; a dose converts or removes nearly all of the main solid within reach, so the amounts may depend on that assumed depth", "350 to 600 °C": "etching, with solid C favoured; a dose converts or removes nearly all of the main solid within reach, so the amounts may depend on that assumed depth", "625 to 650 °C": "etching; a dose converts or removes nearly all of the main solid within reach, so the amounts may depend on that assumed depth"}}, "one_simulated_cycle": {"about": "Cycle 7 of rev-vdW-DF2's simulation at 300 °C, on each nm². Only the largest amounts are given.", "doses": [{"dose": "TiCl4", "gases_given_off_less_taken_up": {"TiCl4(g)": -14, "TiCl3(g)": 13, "AlCl3(g)": 5.3}, "left_after_its_purge": {"C*": 8.4, "C2*": 0.34, "TiCl2*": 0.18, "TiCl4*": 0.089, "TiCl3*": 0.068}, "change_in_solids": {"Al3Ti(s)": -3.6, "TiAl2(s)": 2.8, "TiAl(s)": 1.4}}, {"dose": "Al(CH3)2Cl", "gases_given_off_less_taken_up": {"Al(CH3)2Cl(g)": -600000, "Al(CH3)3(g)": 300000, "Al(CH3)Cl2(g)": 300000, "AlCl3(g)": 53, "[Al(CH3)2Cl]2(g)": -46, "H2(g)": 30, "C2H2(g)": 16}, "left_after_its_purge": {"C*": 11, "Al*": 1.4, "AlCl*": 0.66, "AlCl2*": 0.52, "C2*": 0.16}, "change_in_solids": {"Al3Ti(s)": 4.2, "TiAl2(s)": -2.8, "TiAl(s)": -1.4}}, {"dose": "H2", "gases_given_off_less_taken_up": {"H2(g)": -3.4, "Al(CH3)2Cl(g)": 0.75, "Al(CH3)Cl2(g)": 0.46, "C2H2(g)": 0.19, "C2H4(g)": 0.07, "AlCl(g)": 0.026, "Al(CH3)3(g)": 0.025}, "left_after_its_purge": {"C*": 8.4, "Al*": 1.3, "C2*": 0.35}, "change_in_solids": {}}]}, "simulated_window_up_to_400_°C": {"rev-vdW-DF2": "none", "r²SCAN+rVV10": "none", "optB88-vdW": "none", "RPBE": "none", "agreement": "No functional has one.", "rev-vdW-DF2, if every adsorbate crowds every other": "none", "rev-vdW-DF2, if a metal atom can join or leave the film with one halogen, as at a kink": "none", "self-limited growth, without the window's other conditions": {"rev-vdW-DF2": "225 and 300 °C", "r²SCAN+rVV10": "none", "optB88-vdW": "none", "RPBE": "none"}}}